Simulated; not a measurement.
{"formula": "YRh3Si2", "space_group": "Imma", "property": "surface energy and work function", "of": {"face": "(1 0 1)", "termination": "half a plane of Rh, with 2 Si at 0.85 Å beneath it as cut"}, "method": {"name": "r²SCAN on a slab", "program": "dft", "known_error": "In our r²SCAN tests, work functions were 0.2 eV too low on average and up to 0.7 (37 faces of 16 crystals), and five elements' mean surface energies within 21% of measurement; compounds' are untested."}, "notes": ["The surface stress is rough: in our test on one face of a metal, it went from 0.8 to 1.9 N/m with the mesh and the thickness.", "The cut leaves half of one plane on each side, and a face that ends in a whole plane can have very different values.", "The cut breaks 18.5 Y–Rh (3.10 to 3.53 Å), 13.9 Rh–Si (2.42 to 2.45 Å), 9.3 Rh–Rh (2.77 to 2.81 Å), 9.3 Y–Si (3.15 Å), 4.6 Si–Si (2.62 Å) and 2.3 Y–Y (3.60 Å) bonds per nm², for the two new faces together.", "The slab is bare and stoichiometric. A learned potential (PET-OMat) chose its cut and starting positions, from which r²SCAN relaxed it. A reconstruction may have been missed, and no other thickness was tried."], "caution": "The crystal's structure or ground state is in some doubt; see the notes after the results.", "values": {"surface_energy_J_per_m2": 1.91, "work_function_eV": 4.52, "tensile_surface_stress_averaged_over_directions_N_per_m": 1.7, "outer_atoms_move_out_from_slab_middle_A": {"Rh": -0.32}}, "structure": {"cell": {"a": 7.133, "b": 9.571, "c": 5.522}, "sites": [["Y", "4e", 0, 0.25, 0.7081], ["Rh", "4c", 0.25, 0.25, 0.25], ["Rh", "8f", 0.2848, 0, 0], ["Si", "8h", 0, 0.078, 0.1954]], "relaxed_in": "r²SCAN", "starting_structure": "a calculated one from the Materials Project", "slab": {"atoms": 72, "thickness_A": 13.1, "surface_cell": {"a": 9.02, "b": 9.57, "gamma": 90.0}}}, "ground_state": {"method": "r²SCAN", "program": "dft", "energy_above_hull_meV_per_atom": 0, "magnetic_order": "none"}, "notes_on_the_results": {"notes": ["Another cut of this face gives 1.91 J/m², as the mean of its two sides.", "The remaining notes are on the crystal's structure and ground state.", "Learned potentials relaxed some other structures of this formula and put them higher, and DFT didn't calculate them, so one may still be lower."]}, "run_times": {"this_property": ["The learned potential PET-OMat, first guess at the structure, which DFT may not use (12 atoms): 9 s on 4 vCPUs (Intel Xeon).", "The learned potential PET-OMat, screening and relaxations of candidate slabs, 3 runs (at most 112 atoms): from 58 s (1 face) to 3.8 min (12 faces) on 16 vCPUs (Intel Xeon), summing to 5.7 min.", "r²SCAN relaxation in a fixed cell, 6 runs (cell with vacuum): from 54 s (36 atoms, 42 k-points, 5 steps) to 2.4 min (48 atoms, 28 k-points, 5 steps) on 16 vCPUs (AMD EPYC), summing to 8.6 min.", "r²SCAN single point, 12 runs: from 29 s (12 atoms, 1,215 k-points) to 2.6 min (48 atoms, 50 k-points, cell with vacuum) on 16 vCPUs (AMD EPYC), summing to 15 min.", "Together these used 7.8 vCPU-hours.", "These runs were for 6 cuts of its faces together."]}}